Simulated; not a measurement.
{"formula": "ScAg2", "space_group": "I4/mmm", "property": "relaxed structure and ground state", "method": {"name": "vdW-DF2", "program": "VASP 6.6.1", "in_general": "The crystal is relaxed with density functional theory in VASP, a plane-wave PAW code, using vdW-DF2, a nonlocal van der Waals functional, with spin. DFT starts from a learned potential's guess (PET-MAD or PET-OMat) where that lies near the starting structure, and from the starting structure too where the guess goes far. A few collinear magnetic orders are tried wherever a moment survives, and the relaxation keeps the starting symmetry unless such an order lowers it. All this is at 0 K, for perfectly ordered crystals, without zero-point energy, spin–orbit coupling or a Hubbard U. VASP gives the energies, forces and stresses, and our own optimiser moves the atoms and the cell, with the stress corrected for the finite cutoff."}, "values": {"volume_Å3_per_atom": 20.66, "density_g_per_cm3": 6.99, "formation_energy_eV_per_atom": -0.305, "band_gap_eV": 0.0, "magnetic_order": "none"}, "structure": {"cell": {"a": 3.677, "c": 9.165}, "sites": [["Sc", "2a", 0, 0, 0], ["Ag", "4e", 0, 0, 0.336]], "relaxed_in": "vdW-DF2", "starting_structure": "a calculated one from the Materials Project", "before_relaxation": {"space_group": "I4/mmm", "cell": {"a": 3.538, "c": 8.926}, "sites": [["Sc", "2a", 0, 0, 0], ["Ag", "4e", 0, 0, 0.3334]]}}, "notes_on_the_results": {"notes": ["Relaxed ScAg₂: space group I4/mmm, 3 atoms in the primitive cell, 20.66 Å³ per atom, 6.99 g/cm³", "Neighbours: Sc has 10 Ag (8 at 3.00 and 2 at 3.08 Å) and 4 Sc at 3.68 Å. Ag has 5 Sc (4 at 3.00 and 1 at 3.08 Å) and 5 Ag (1 at 3.01 and 4 at 3.04 Å).", "Formation energy: −0.305 eV per atom, from hcp Sc (space group P6_3/mmc) and fcc Ag (space group Fm-3m).", "Magnetism: no moments. No lower state came from starting with parallel spins.", "Band gap (vdW-DF2): none, so it is a metal. The density of states at the Fermi level, averaged over about 0.1 eV, is 0.49 per eV per atom."]}, "run_times": {"this_calculation": ["VASP, vdW-DF2 single point, 3 runs (3 atoms, light settings): from 27 s (400 k-points) to 48 s (400 k-points, spin-polarised) on 16 vCPUs (Intel Xeon), summing to 1.8 min.", "The learned potential PET-OMat, finite-difference Hessian to precondition DFT's relaxation, 2 runs (3 atoms): 10 s each on 4 vCPUs (Intel Xeon).", "VASP, vdW-DF2 relaxation, 2 runs (3 atoms): 86 s (400 k-points, 4 steps) and 3.0 min (1,600 k-points, 3 steps) on 16 vCPUs (Intel Xeon).", "VASP, vdW-DF2 single point with band energies (3 atoms, 864 k-points, bands at 153 k-points): 58 s on 16 vCPUs (Intel Xeon).", "Together these used 1.9 vCPU-hours."]}}